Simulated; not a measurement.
{"formula": "Fe2Ga", "space_group": "P-62m", "property": "plasma frequency and Fermi velocity", "method": {"name": "r²SCAN", "program": "The DFT code and BoltzTraP2 26.3.1", "known_error": "In our tests on 28 metals, its plasma frequencies missed the measured ones by 13% in the median and were mostly too high, most of all in the magnets Fe and FeSn, at 1.7 and 2.6 times the measured."}, "notes": ["BoltzTraP2 interpolated the bands from 399 irreducible k-points. The sums over the Fermi surface are at 300 K, without spin–orbit coupling. The plasma frequency is Drude's, unscreened. All electrons are taken to have one mean free path λ, which isn't calculated. Correlations that make electrons heavier are left out.", "These are the figures of the magnetic order that is given, and can change much with that order.", "The remaining notes are on the crystal's structure and ground state.", "r²SCAN puts the magnetic metals Cr, Fe and Co too low in energy beside many of their compounds, so one that has been made can seem unstable, most of all where that element is among its competing phases.", "r²SCAN can give a metal moments that are too large, or that the real one lacks, and can choose the wrong order."], "values": {"plasma_frequency_eV": 5.62, "rms_fermi_velocity_1e5_m_per_s": 6.6, "resistivity_times_mean_free_path_1e-16_ohm_m2": 12.6, "lowest_plasma_frequency_eV": 5.12, "highest_plasma_frequency_eV": 5.85, "resistivity_times_mean_free_path_along_best_axis_1e-16_ohm_m2": 12.4, "resistivity_times_mean_free_path_along_worst_axis_1e-16_ohm_m2": 12.8, "spin_polarisation_of_current_percent": 77}, "structure": {"cell": {"a": 7.151, "c": 2.553}, "sites": [["Fe", "3f", 0.358, 0, 0], ["Fe", "3g", 0.6933, 0, 0.5], ["Ga", "1a", 0, 0, 0], ["Ga", "2d", "1/3", "2/3", 0.5]], "relaxed_in": "r²SCAN", "starting_structure": "a calculated one from the Alexandria database"}, "ground_state": {"method": "r²SCAN", "program": "dft", "energy_above_hull_meV_per_atom": 69, "magnetic_order": "ferromagnetic"}, "notes_on_the_results": {"notes": ["The plasma frequency is 5.85 eV in the ab plane and 5.12 along c, with a root mean square of 5.62.", "The resistivity times λ is 12.4 × 10⁻¹⁶ Ω m² in the ab plane and 12.8 along c, with a harmonic mean of 12.6.", "The mean plasma frequency is 5.29 eV for the majority spin and 1.89 eV for the minority spin, which add in squares. In these sums the two spins have 0.14 and 0.21 states per eV and atom, with root-mean-square velocities of 9.77 and 2.87 × 10⁵ m/s. With one relaxation time, the current's spin polarisation is 77%, in favour of the majority spin.", "The remaining notes are on the crystal's structure and ground state.", "Another structure of this formula, one from Alexandria in space group Pnma, lies 43 meV per atom below the crystal."]}, "run_times": {"this_property": ["r²SCAN single point with band energies, 5 runs (9 atoms, 931 k-points, spin-polarised): from 21 s (bands at 80 k-points) to 50 s (bands at 320 k-points) on 16 vCPUs (AMD EPYC), summing to 2.8 min.", "BoltzTraP2, band interpolation and Boltzmann transport, 3 runs (9 atoms, 16 bands): from 28 s (168 irreducible k-points) to 33 s (399 irreducible k-points) on 4 vCPUs (AMD EPYC), summing to 93 s.", "Together these used 52 vCPU-minutes."]}}